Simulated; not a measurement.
{"series": "Permittivity and gap: a (111) superlattice of rock-salt MgO and another oxide, with 1 and 1 planes of cations in turn, stress-free", "what_changes": "that oxide", "about": "These values are gathered from the members' own records, and the series may have further members that aren't given here. A pair of members is compared in the methods that have both. The methods disagree on it if two put it in opposite orders, each by more than any stated margin, and it's otherwise too close to tell if one is within that margin. Signs are counted likewise. A percentage is null where the mean size is within the margin. Agreement between methods doesn't show that they're right.", "quantities": [{"quantity": "1000 over the static permittivity normal to the layers", "methods_and_checks": ["DFT in VASP at 0 K, in small ordered cells, from structures that the learned potential PET-MAD proposed. Each functional has its own relaxations. Of the checks against measurements that bear on such cells, r²SCAN+rVV10 passed 2 and missed none, as the members' records say. None was of a superlattice. Measured films of about Mg₁₃Be₃O₁₆ have a permittivity of 18 (Lee and others), nearly twice MgO's, which this method misses: r²SCAN+rVV10 gives about 9.6, against MgO's 9.5."], "members": [{"member": "BeO", "note": "It has no value, as its own record explains."}, {"member": "CaO", "r²SCAN+rVV10": 79.9, "PBEsol": 74.3, "LDA": 78.7}, {"member": "ZnO", "r²SCAN+rVV10": 74.7, "PBEsol": 68.2, "LDA": 73.4}], "agreement": {"margin": 0.7, "all methods": {"on_each_member's_sign": {"agree": 2, "disagree": 0}, "on_each_pair's_order": {"agree": 1, "disagree": 0}}, "PBEsol against r²SCAN+rVV10": {"on_each_member's_sign": {"agree": 2, "disagree": 0}, "on_each_pair's_order": {"agree": 1, "disagree": 0}, "mean_difference": -6.05, "mean_absolute_difference_as_percent_of_the_mean_size": 7.8, "mean_absolute_difference_in_changes_between_members_as_percent_of_their_mean_size": 17.3}, "LDA against r²SCAN+rVV10": {"on_each_member's_sign": {"agree": 2, "disagree": 0}, "on_each_pair's_order": {"agree": 1, "disagree": 0}, "mean_difference": -1.25, "mean_absolute_difference_as_percent_of_the_mean_size": 1.6, "mean_absolute_difference_in_changes_between_members_as_percent_of_their_mean_size": 1.9}}}, {"quantity": "1000 over the mean static permittivity", "methods_and_checks": ["DFT in VASP at 0 K, in small ordered cells, from structures that the learned potential PET-MAD proposed. Each functional has its own relaxations. Of the checks against measurements that bear on such cells, r²SCAN+rVV10 passed 2 and missed none, as the members' records say. None was of a superlattice. Measured films of about Mg₁₃Be₃O₁₆ have a permittivity of 18 (Lee and others), nearly twice MgO's, which this method misses: r²SCAN+rVV10 gives about 9.6, against MgO's 9.5."], "members": [{"member": "BeO", "note": "It has no value, as its own record explains."}, {"member": "CaO", "r²SCAN+rVV10": 79.0, "PBEsol": 74.0, "LDA": 78.8}, {"member": "ZnO", "r²SCAN+rVV10": 67.6, "PBEsol": 60.7, "LDA": 65.5}], "agreement": {"margin": 0.7, "all methods": {"on_each_member's_sign": {"agree": 2, "disagree": 0}, "on_each_pair's_order": {"agree": 1, "disagree": 0}}, "PBEsol against r²SCAN+rVV10": {"on_each_member's_sign": {"agree": 2, "disagree": 0}, "on_each_pair's_order": {"agree": 1, "disagree": 0}, "mean_difference": -5.95, "mean_absolute_difference_as_percent_of_the_mean_size": 8.1, "mean_absolute_difference_in_changes_between_members_as_percent_of_their_mean_size": 16.7}, "LDA against r²SCAN+rVV10": {"on_each_member's_sign": {"agree": 2, "disagree": 0}, "on_each_pair's_order": {"agree": 1, "disagree": 0}, "mean_difference": -1.15, "mean_absolute_difference_as_percent_of_the_mean_size": 1.6, "mean_absolute_difference_in_changes_between_members_as_percent_of_their_mean_size": 16.7}}}, {"quantity": "the permittivity between fields of ±1 MV/cm normal to the layers", "methods_and_checks": ["DFT in VASP at 0 K, in small ordered cells, from structures that the learned potential PET-MAD proposed. Each functional has its own relaxations. For such cells it has no check against measurements."], "members": [{"member": "BeO", "note": "It has no value, as its own record explains."}, {"member": "CaO", "r²SCAN+rVV10": 12.5, "PBEsol": 13.5, "LDA": 12.7}, {"member": "ZnO", "r²SCAN+rVV10": 13.3, "PBEsol": 14.6, "LDA": 13.6}], "agreement": {"margin": 0.4, "all methods": {"on_each_member's_sign": {"agree": 2, "disagree": 0}, "on_each_pair's_order": {"agree": 1, "disagree": 0}}, "PBEsol against r²SCAN+rVV10": {"on_each_member's_sign": {"agree": 2, "disagree": 0}, "on_each_pair's_order": {"agree": 1, "disagree": 0}, "mean_difference": 1.15, "mean_absolute_difference_as_percent_of_the_mean_size": 8.9, "mean_absolute_difference_in_changes_between_members_as_percent_of_their_mean_size": 37.5}, "LDA against r²SCAN+rVV10": {"on_each_member's_sign": {"agree": 2, "disagree": 0}, "on_each_pair's_order": {"agree": 1, "disagree": 0}, "mean_difference": 0.25, "mean_absolute_difference_as_percent_of_the_mean_size": 1.9, "mean_absolute_difference_in_changes_between_members_as_percent_of_their_mean_size": 12.5}}}, {"quantity": "the gap, in eV", "methods_and_checks": ["DFT in VASP at 0 K, in small ordered cells, from structures that the learned potential PET-MAD proposed. Each functional has its own relaxations, but for the hybrids and any G₀W₀, which are on the r²SCAN+rVV10 structures. Of the checks against measurements that bear on such cells, HSE06 passed 1 and missed none, as the members' records say. None was of a superlattice."], "members": [{"member": "BeO", "note": "Its own record lists a doubt.", "r²SCAN+rVV10": 6.17, "PBEsol": 5.33, "LDA": 5.8, "HSE06": 7.12, "dielectric-dependent hybrid": 8.35}, {"member": "CaO", "r²SCAN+rVV10": 4.96, "PBEsol": 4.35, "LDA": 4.25, "HSE06": 6.16, "dielectric-dependent hybrid": 7.14}, {"member": "ZnO", "r²SCAN+rVV10": 3.4, "PBEsol": 2.58, "LDA": 2.88, "HSE06": 4.54, "dielectric-dependent hybrid": 5.28, "G₀W₀": 4.94}], "agreement": {"margin": 0.02, "all methods": {"on_each_member's_sign": {"agree": 3, "disagree": 0}, "on_each_pair's_order": {"agree": 3, "disagree": 0}}, "PBEsol against r²SCAN+rVV10": {"on_each_member's_sign": {"agree": 3, "disagree": 0}, "on_each_pair's_order": {"agree": 3, "disagree": 0}, "mean_difference": -0.757, "mean_absolute_difference_as_percent_of_the_mean_size": 15.6, "mean_absolute_difference_in_changes_between_members_as_percent_of_their_mean_size": 8.3}, "LDA against r²SCAN+rVV10": {"on_each_member's_sign": {"agree": 3, "disagree": 0}, "on_each_pair's_order": {"agree": 3, "disagree": 0}, "mean_difference": -0.533, "mean_absolute_difference_as_percent_of_the_mean_size": 11.0, "mean_absolute_difference_in_changes_between_members_as_percent_of_their_mean_size": 12.3}, "HSE06 against r²SCAN+rVV10": {"on_each_member's_sign": {"agree": 3, "disagree": 0}, "on_each_pair's_order": {"agree": 3, "disagree": 0}, "mean_difference": 1.1, "mean_absolute_difference_as_percent_of_the_mean_size": 22.6, "mean_absolute_difference_in_changes_between_members_as_percent_of_their_mean_size": 9.0}, "dielectric-dependent hybrid against r²SCAN+rVV10": {"on_each_member's_sign": {"agree": 3, "disagree": 0}, "on_each_pair's_order": {"agree": 3, "disagree": 0}, "mean_difference": 2.08, "mean_absolute_difference_as_percent_of_the_mean_size": 42.9, "mean_absolute_difference_in_changes_between_members_as_percent_of_their_mean_size": 10.8}}}]}